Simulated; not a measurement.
{"material": "amorphous SiO₂/largely crystalline HfO₂ with an oxide layer of 50% Be and 50% Tm", "family": "dipole layers between amorphous silica and largely crystalline hafnia", "design": {"dopant": "Be", "codopant": "Tm", "share": 50}, "added_cations_1e14_per_cm2": {"Be": 3.63, "Tm": 3.63}, "method": "Learned potentials made this structure. NEP89 quenched the two films, and PET-MAD relaxed them, and then, with every mass set to 25 u, melted the middle of the stack at 5000 K, held it at 3200 K for 4.5 ps, cooled it to 1400 K in 9 ps and then to 100 K, and relaxed it. r²SCAN in our DFT code at 500 eV (PAW, Γ point, dipole correction) then relaxed it for up to 12 steps, towards 0.12 eV/Å. Atoms tagged 0 stayed where the potentials put them, and those tagged 2 moved as one body. The undoped stacks' and crystalline oxides' values were calculated beforehand in our DFT code, with the same PAW files. A threshold shift is the vacuum step of a blank, which is the same stack with a layer of HfO₂, less this stack's. The learned potential is poor for open 4f shells, so it melted Lu in place of Tm, and only the DFT relaxation tells the two apart. There Tm is trivalent, with its 4f electrons held in the core, so their levels are left out of the gap.", "check_against_measurements": "This method missed its check: for six elements, differences between mean shifts were 0.32 V off, where 0.25 was allowed and predicting no change gives 0.44. That supports a large change's direction, and not its size. The other quantities are unchecked. No measured shift was compared for Be. No measured shift was compared for Tm.", "limits": "There is no silicon channel, gate metal or fixed charge, and the layer was put at the interface by hand. The potentials have no explicit long-range electrostatics. PET-MAD's energies favour large dipoles more than r²SCAN's do, so it probably exaggerates differences between layers. The slab's free faces can set its gap. The melt's height is fixed by an assumed volume for each oxide, which the added thickness mostly repeats.", "note": "This is one small glass. Its step scatters from glass to glass by 0.6 to 1.2 V, depending on the layer, so only the mean of many is a prediction. A state's shares are as our DFT code divides it among the atoms, and another division would give other shares.", "caution": "Some of these results are doubtful; see the notes after them.", "zero_of_the_shifts": "The blank only adds HfO₂ to HfO₂, which should shift nothing, yet its vacuum step lies 0.26 ± 0.05 V from that of the stack with no layer, for an unknown cause. So the zero of these shifts is unsure by about that much, and those from the blank were mostly more negative than the measured ones. This layer's mean shift is negative from the blank and positive from the stack with no layer, so the calculation doesn't show which way it moves a threshold.", "threshold_shift_of_all_cells_V": {"mean": -0.06, "standard_error": 0.083, "cells": 127, "mean_from_the_stack_with_no_layer": 0.203}, "r2SCAN": {"vacuum_step_hafnia_less_silica_eV": -1.912, "slab_gap_eV": 3.789, "highest_filled_state_shares": {"Si": 0.02, "O": 0.93, "Hf": 0.02, "Tm": 0.01, "Be": 0.01}, "lowest_empty_state_shares": {"Si": 0.0, "O": 0.41, "Hf": 0.59, "Tm": 0.0, "Be": 0.0}, "threshold_shift_V": 0.296, "largest_force_left_eV_per_angstrom": 0.646, "dopants": {"Be": {"effective_coordination_number": 3.31, "oxygen_bond_angstrom": 1.583, "share_of_its_oxygens_on_Si": 0.2, "share_of_its_oxygens_on_Hf": 0.8}, "Tm": {"effective_coordination_number": 5.35, "oxygen_bond_angstrom": 2.191, "share_of_its_oxygens_on_Si": 0.53, "share_of_its_oxygens_on_Hf": 0.63}}, "Si_O_Si_bridges": 42, "oxygens_on_one_Si": 13, "O_O_bonds": 0}, "structure_from_the_learned_potentials": {"cell_angstrom": [10.5, 10.5, 28.0], "elements": "Si O Si O O O O O O Si O O O O Si Si O Si O Si O O O O Si O Si Si O O Si O O Si Si Si O O O Si O Si O O O Si Si Si Si O O O O O O O O O O O Si Si O O Si O O Si O O O O Hf O O O O O O O O O O O Hf Hf Hf O Hf O O O O O Hf Hf O O Hf O Hf O O O Hf O O O O Hf Hf O O Hf O O O O Hf Hf O O Hf Hf O O Hf O O Hf O O O Hf Hf O O O Hf O Hf O Hf O O O Tm O O O Be O O Be Tm O O Tm Tm Be Be O", "tags": "111010101100101011100001100001100000100110101101111001101110001000011100111121222112111212221112212122221211222122212111211211122111122112212222111111111111111111", "positions_angstrom": [[6.412, 2.251, 14.174], [0.133, 0.833, 10.329], [4.726, 10.346, 13.501], [9.895, 1.526, 6.123], [4.895, 7.345, 11.927], [2.95, 8.216, 5.401], [3.198, 9.981, 13.044], [3.954, 6.67, 8.826], [9.026, 3.89, 13.156], [10.212, 3.823, 14.256], [7.539, 0.433, 5.354], [5.524, 9.154, 5.326], [1.195, 7.134, 11.824], [8.316, 4.594, 7.766], [5.962, 8.424, 11.42], [4.426, 3.384, 8.649], [9.702, 10.342, 12.495], [7.222, 4.61, 8.958], [1.876, 2.664, 10.283], [0.412, 2.685, 6.666], [1.203, 8.597, 7.312], [1.874, 0.763, 8.29], [1.94, 2.366, 6.25], [7.184, 6.121, 9.577], [7.949, 6.409, 10.977], [10.326, 4.081, 6.101], [7.068, 9.426, 5.796], [8.041, 10.284, 8.396], [0.317, 2.795, 8.295], [5.663, 8.668, 9.826], [9.188, 0.569, 11.103], [9.375, 7.399, 7.346], [2.1, 6.208, 6.895], [9.219, 7.242, 5.729], [4.06, 9.236, 6.055], [2.875, 1.327, 7.1], [0.865, 4.995, 14.262], [3.12, 4.274, 8.32], [8.546, 5.795, 5.404], [7.966, 3.454, 11.857], [5.009, 1.417, 13.926], [1.636, 7.568, 6.122], [7.51, 7.867, 11.553], [5.764, 4.244, 8.295], [7.674, 3.687, 10.226], [3.12, 3.116, 11.205], [8.265, 1.59, 6.231], [4.234, 8.282, 9.091], [0.46, 6.792, 10.464], [4.43, 3.01, 10.247], [8.102, 10.382, 10.051], [0.289, 7.352, 5.196], [3.415, 0.221, 6.056], [9.522, 6.084, 10.816], [3.072, 8.82, 10.058], [9.588, 9.929, 8.06], [6.625, 3.038, 12.747], [5.779, 9.797, 12.356], [0.755, 2.573, 13.891], [7.849, 1.303, 7.81], [10.303, 8.498, 8.11], [2.657, 5.803, 8.37], [1.413, 5.94, 9.434], [7.112, 9.356, 7.428], [8.732, 4.411, 6.222], [4.313, 8.902, 7.607], [8.168, 8.371, 5.195], [1.017, 1.732, 9.294], [8.657, 1.979, 11.624], [10.493, 8.132, 9.656], [4.19, 2.051, 7.746], [7.878, 3.098, 5.73], [4.148, 9.514, 17.432], [9.745, 3.736, 15.811], [0.677, 5.758, 19.139], [9.857, 3.409, 18.378], [0.68, 4.057, 22.804], [8.263, 6.012, 15.08], [4.182, 4.057, 22.804], [0.681, 9.306, 22.805], [9.433, 1.648, 20.795], [4.104, 5.661, 19.08], [2.916, 2.178, 12.54], [7.681, 9.305, 22.804], [9.319, 1.485, 18.533], [0.842, 9.58, 16.717], [5.87, 6.793, 18.614], [4.183, 9.305, 22.805], [2.362, 7.121, 18.608], [5.932, 9.623, 20.985], [5.93, 1.65, 20.795], [9.433, 9.622, 20.984], [7.692, 5.719, 19.102], [4.458, 2.789, 18.277], [2.467, 3.878, 13.772], [2.431, 8.155, 22.376], [4.178, 6.865, 22.742], [2.336, 5.728, 17.144], [9.432, 2.906, 22.377], [9.678, 0.342, 16.898], [4.182, 5.49, 21.274], [7.684, 4.056, 22.805], [7.684, 6.864, 22.745], [4.183, 1.616, 22.752], [9.388, 7.198, 18.774], [2.431, 4.375, 20.986], [7.698, 8.169, 18.308], [0.809, 10.302, 14.815], [9.433, 4.37, 20.982], [5.932, 2.905, 22.378], [9.433, 8.155, 22.376], [7.492, 2.559, 17.859], [0.682, 6.864, 22.749], [4.183, 0.243, 21.279], [2.426, 6.901, 20.791], [2.554, 8.359, 16.908], [0.683, 1.615, 22.751], [4.19, 0.356, 19.12], [6.777, 5.374, 14.053], [2.547, 1.628, 18.634], [2.434, 1.653, 20.797], [7.707, 0.427, 19.229], [0.567, 4.559, 17.374], [2.432, 2.907, 22.38], [2.556, 0.365, 17.092], [0.541, 8.328, 18.494], [3.957, 4.44, 17.211], [5.933, 4.373, 20.987], [5.933, 6.898, 20.793], [6.032, 1.503, 18.631], [0.725, 0.771, 19.101], [5.724, 6.869, 14.484], [5.875, 0.216, 17.069], [7.683, 0.24, 21.278], [0.681, 5.492, 21.275], [9.594, 6.072, 17.115], [9.976, 8.288, 15.754], [7.682, 1.614, 22.747], [0.683, 0.243, 21.278], [5.625, 8.048, 16.914], [7.684, 5.49, 21.276], [9.435, 6.898, 20.793], [5.932, 8.156, 22.375], [2.433, 9.627, 20.988], [5.837, 5.31, 17.198], [3.709, 4.08, 15.251], [1.304, 0.669, 13.01], [6.55, 3.577, 15.156], [7.346, 1.033, 14.745], [7.368, 9.1, 15.593], [6.437, 10.436, 15.589], [2.065, 3.223, 17.554], [7.406, 5.311, 12.086], [5.868, 8.164, 15.27], [7.893, 4.438, 17.038], [4.154, 8.182, 18.929], [3.018, 4.555, 11.969], [9.117, 10.084, 14.71], [2.987, 8.087, 11.95], [7.062, 8.763, 17.066], [9.335, 6.902, 15.772], [5.056, 9.589, 14.93]]}, "structure_after_r2SCAN": {"cell_angstrom": [10.5, 10.5, 28.0], "elements": "Si O Si O O O O O O Si O O O O Si Si O Si O Si O O O O Si O Si Si O O Si O O Si Si Si O O O Si O Si O O O Si Si Si Si O O O O O O O O O O O Si Si O O Si O O Si O O O O Hf O O O O O O O O O O O Hf Hf Hf O Hf O O O O O Hf Hf O O Hf O Hf O O O Hf O O O O Hf Hf O O Hf O O O O Hf Hf O O Hf Hf O O Hf O O Hf O O O Hf Hf O O O Hf O Hf O Hf O O O Tm O O O Be O O Be Tm O O Tm Tm Be Be O", "tags": "111010101100101011100001100001100000100110101101111001101110001000011100111121222112111212221112212122221211222122212111211211122111122112212222111111111111111111", "positions_angstrom": [[6.534, 1.82, 14.041], [0.083, 0.826, 10.289], [4.757, 10.057, 13.306], [9.895, 1.526, 6.123], [5.056, 7.035, 11.584], [2.95, 8.216, 5.401], [3.26, 9.666, 12.873], [3.954, 6.67, 8.826], [9.358, 3.722, 12.766], [10.32, 3.284, 13.967], [7.539, 0.433, 5.354], [5.524, 9.154, 5.326], [1.137, 7.143, 11.818], [8.316, 4.594, 7.766], [6.061, 8.221, 11.241], [4.426, 3.384, 8.649], [9.719, 10.061, 12.252], [7.235, 4.539, 8.961], [1.855, 2.621, 10.262], [0.412, 2.685, 6.666], [1.203, 8.597, 7.312], [1.874, 0.763, 8.29], [1.94, 2.366, 6.25], [7.187, 5.998, 9.663], [7.962, 6.214, 11.072], [10.326, 4.081, 6.101], [7.068, 9.426, 5.796], [8.041, 10.284, 8.396], [0.317, 2.795, 8.295], [5.761, 8.599, 9.689], [9.133, 0.451, 11.03], [9.375, 7.399, 7.346], [2.1, 6.208, 6.895], [9.219, 7.242, 5.729], [4.06, 9.236, 6.055], [2.875, 1.327, 7.1], [1.044, 4.34, 14.452], [3.12, 4.274, 8.32], [8.546, 5.795, 5.404], [8.01, 3.33, 11.802], [5.069, 1.093, 13.809], [1.636, 7.568, 6.122], [7.599, 7.722, 11.56], [5.764, 4.244, 8.295], [7.725, 3.551, 10.175], [3.14, 2.947, 11.142], [8.265, 1.59, 6.231], [4.267, 8.265, 9.088], [0.421, 6.745, 10.458], [4.46, 2.981, 10.229], [8.041, 10.274, 10.016], [0.289, 7.352, 5.196], [3.415, 0.221, 6.056], [9.538, 5.953, 10.83], [3.172, 8.728, 10.178], [9.588, 9.929, 8.06], [6.69, 2.893, 12.786], [5.822, 9.563, 12.185], [0.848, 2.083, 13.536], [7.849, 1.303, 7.81], [10.303, 8.498, 8.11], [2.657, 5.803, 8.37], [1.435, 5.92, 9.46], [7.112, 9.356, 7.428], [8.732, 4.411, 6.222], [4.313, 8.902, 7.607], [8.168, 8.371, 5.195], [0.989, 1.713, 9.266], [8.496, 1.754, 11.644], [10.462, 8.088, 9.65], [4.19, 2.051, 7.746], [7.878, 3.098, 5.73], [4.296, 9.035, 16.944], [9.665, 3.045, 15.415], [0.865, 5.179, 18.594], [10.461, 2.661, 17.902], [0.844, 3.444, 22.267], [8.013, 5.551, 14.893], [4.346, 3.444, 22.267], [0.845, 8.693, 22.268], [9.597, 1.035, 20.258], [4.327, 5.094, 18.568], [3.096, 1.857, 12.354], [7.846, 8.692, 22.267], [9.523, 0.902, 18.068], [0.978, 9.054, 16.277], [6.052, 6.325, 18.128], [4.347, 8.692, 22.267], [2.528, 6.594, 18.1], [6.096, 9.01, 20.448], [6.094, 1.037, 20.258], [9.597, 9.009, 20.447], [7.857, 5.145, 18.598], [4.617, 2.301, 17.845], [2.691, 3.367, 13.746], [2.595, 7.542, 21.838], [4.342, 6.252, 22.205], [2.574, 5.19, 16.663], [9.597, 2.293, 21.84], [9.778, -0.22, 16.419], [4.346, 4.877, 20.737], [7.848, 3.443, 22.268], [7.848, 6.251, 22.208], [4.347, 1.003, 22.214], [9.624, 6.575, 18.24], [2.596, 3.762, 20.449], [7.933, 7.559, 17.779], [0.909, 9.719, 14.373], [9.597, 3.757, 20.445], [6.096, 2.292, 21.841], [9.597, 7.542, 21.839], [7.798, 2.143, 17.738], [0.846, 6.251, 22.212], [4.347, -0.37, 20.742], [2.59, 6.288, 20.254], [2.706, 7.858, 16.43], [0.847, 1.002, 22.213], [4.288, -0.142, 18.592], [6.356, 4.895, 14.073], [2.688, 1.146, 18.026], [2.598, 1.04, 20.259], [7.846, -0.19, 18.7], [0.813, 3.983, 16.744], [2.596, 2.294, 21.842], [2.715, -0.128, 16.53], [0.722, 7.753, 18.023], [4.206, 3.966, 16.771], [6.097, 3.76, 20.449], [6.097, 6.286, 20.256], [6.237, 1.031, 18.166], [0.941, 0.08, 18.542], [5.461, 6.556, 14.132], [6.009, -0.164, 16.615], [7.847, -0.373, 20.74], [0.846, 4.879, 20.738], [9.787, 5.434, 16.586], [10.009, 7.715, 15.388], [7.846, 1.001, 22.21], [0.848, -0.37, 20.741], [5.802, 7.623, 16.518], [7.848, 4.877, 20.738], [9.599, 6.285, 20.256], [6.096, 7.542, 21.838], [2.597, 9.014, 20.45], [6.014, 4.944, 16.631], [4.337, 3.997, 14.672], [1.365, 0.23, 12.598], [6.669, 2.919, 15.221], [7.463, 0.52, 14.347], [7.424, 8.595, 15.104], [6.575, 9.963, 15.203], [2.427, 2.649, 16.594], [7.406, 5.08, 12.158], [5.899, 7.777, 14.873], [8.034, 3.941, 16.644], [4.299, 7.647, 18.452], [2.954, 4.31, 12.047], [9.219, 9.545, 14.324], [3.132, 7.654, 11.976], [7.292, 8.156, 16.564], [9.293, 6.353, 15.36], [5.081, 9.198, 14.675]]}, "notes_on_the_results": {"known_limit": "Where our DFT code holds a lanthanide's 4f shell in the core, it uses pslibrary's PAW files with an added f projector. That projector was set by agreement with VASP, so a repeat in VASP isn't wholly independent. "}, "run_times": ["melt and quench of 2 cells with the learned potential PET-MAD, 64 runs (162 atoms): 2,083 to 5,245 s each on 4 vCPUs (AMD EPYC, Intel Xeon).", "r²SCAN relaxation in our DFT code, 128 runs (162 atoms): 116 to 1,040 s each on 16 vCPUs (AMD EPYC, Intel Xeon).", "HSE06 single point in our DFT code, 4 runs (162 atoms): 441 to 1,067 s each on 16 vCPUs (AMD EPYC, Intel Xeon)."]}